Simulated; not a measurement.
{"material": "amorphous Nb₀.₆Ti₀.₄O₂.₃ on 4H-SiC", "family": "amorphous insulators on GaN and silicon carbide", "design": {"channel": "4H-SiC", "host": "Nb", "guest": "Ti", "share": 0.4, "nitrogen": 0}, "what": "band alignment of amorphous Nb₀.₆Ti₀.₄O₂.₃ on 4H-SiC(0001)", "method": "The line-up is the mean of 10 stacks in r²SCAN, and the insulator's edges are the median of 6 vibrating cells in dielectric-dependent PBE0. All were quenched with the learned potential PET-MAD. The channel's edges are HSE06's, with spin–orbit coupling. The code is our DFT code, but for the channel's lattice and spin–orbit shift and the permittivity, which are VASP's. The interfaces are abrupt, with no interlayer. A stack has a gap if r²SCAN gives it over 0.3 eV at its one k-point. The others are averaged in, and the barriers are unsound if they are the majority. The optical permittivity is from r²SCAN in VASP.", "check_against_measurements": {"summary": "Barriers for holes were compared with 18 photoemission values from three groups, mostly of simple oxides on GaN. A change of insulator within one group's values was 0.63 eV off, against 1.03 eV for predicting no change, but among the metal oxides alone it was hardly better than predicting no change. Barriers for electrons failed the same check (1.6 eV off, no better than no change), and oxynitrides, the interface's own dipole and the other properties are unchecked.", "properties": {"barrier for holes": {"bar": "missed, with an error in a change of 0.63 eV, where 0.5 was allowed and predicting no change gives 1.03", "least_change_taken_as_resolved": "0.65 eV"}}, "failed": {"barrier for electrons": "an error in a change of 1.63 eV, against a bar of 0.50 and 1.60 for predicting no change"}}, "known_limit": "Against 12 measured cases on GaN and SiC, ten of this method's conduction edges were within about 0.8 eV, as often high as low. MgO's was about 3 eV too low, and that of an oxide of Al and Ti 1.5 eV too high. So a change in the barrier for electrons between insulators was no better than predicting none.", "caveats": ["By our own rule, a cell is partly crystallised if its cations' strongest Bragg peak is over half a perfect crystal's. Glassy ones have 0.15 to 0.4 of it, and some lie between.", "The hybrid's gaps of these glasses can miss those of real films by about 2 eV either way. Silica's is 9.9 eV against a measured 8.9 (Afanas'ev and Stesmans, 2000), and MgO's barriers on GaN are 2.3 eV for holes and 0.1 for electrons, against a measured 1.2 and 2.8 (Supardan and colleagues, 2019)."], "percent_of_stacks_with_a_gap": 100.0, "channel_gap_ev": 3.137, "values": {"electron_barrier_ev": -0.419, "hole_barrier_ev": 2.153, "insulator_gap_ev": 4.871, "density_g_cm3": 3.504, "optical_permittivity": 4.117}, "standard_errors_of_sampling": {"electron_barrier_ev": 0.089, "hole_barrier_ev": 0.109, "insulator_gap_ev": 0.087, "density_g_cm3": 0.112, "optical_permittivity": 0.109}, "partly_crystallised_but_counted_with_the_rest": {"stacks": "0 of 10", "cells_of_the_glass": "0 of 6"}, "definitions": "The barrier for holes is the channel's valence edge less the insulator's, and that for electrons is the insulator's conduction edge less the channel's. By our own rule, the glass's valence edge passes over one filled level for every 20 anions, which in oxides usually puts it 0.2 to 0.7 eV under the highest, and with nitrogen can put it further. Its conduction edge passes over up to as many empty levels that are spread over fewer than ten atoms.", "run_times": ["r²SCAN and HSE06 on the channel's crystal in our DFT code (8 atoms): 8 s on 16 vCPUs (Intel Xeon).", "melt, quench and vibrations of the glass with PET-MAD, 6 runs (99 atoms): 2,162 to 2,311 s each on 4 vCPUs (AMD EPYC).", "r²SCAN relaxation of the glass in our DFT code, 6 runs (99 atoms): 244 to 879 s each on 16 vCPUs (Intel Xeon).", "levels of the glass in our DFT code, once with HSE06 and twice with dielectric-dependent PBE0, 6 runs (99 atoms): 373 to 665 s each on 16 vCPUs (Intel Xeon).", "melt and quench of the insulator on the channel with PET-MAD, 10 runs (279 atoms): 1,101 to 1,541 s each on 16 vCPUs (AMD EPYC).", "r²SCAN relaxation of the stack in our DFT code, 10 runs (375 atoms): 203 to 591 s each on 16 vCPUs (Intel Xeon)."]}